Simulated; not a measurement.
{"fragment": "AlH(dmap)", "formula": "AlC5H13NO", "abbreviations": {"dmap": "1-dimethylamino-2-propoxide, C5H12NO"}, "face": "Ni₂Al₃(10-11)", "about": "Part of a network of reactions for the thermal atomic layer deposition of Ni2Al3 on itself. The slab was cut from the crystal at rev-vdW-DF2's lattice (a = 4.023, c = 4.895 Å), and is 8.5 Å thick, with its lowest 56% of atoms held and Al outermost. In rev-vdW-DF2 it had the lowest surface energy of 27 endings of 9 low-index faces that aren't polar, each in its smallest cell, at chemical potentials midway between those of the film's equilibria with its two neighbouring solids. In rev-vdW-DF2's tests of this slab with Cl, CO and an adatom, a finer k-mesh than the energies' moved an energy of adsorption by up to 0.01 eV (0.9%), a wider cell (where the site was the same) by 0.01 eV (0.9%), and more held layers by 0.04 eV (2.9%), where the percentages are of those energies' mean size.", "method": "Plane-wave PAW DFT. rev-vdW-DF2 made the structures and vibrations, from starts that learned potentials proposed, and r²SCAN+rVV10, optB88-vdW and RPBE are single points on those structures. optB88-vdW is close kin to rev-vdW-DF2, so their agreement shows little, and RPBE has no dispersion, so it binds large fragments too weakly. A star marks what is adsorbed. Each fragment is alone in its cell on a clean face, where a film that grows is crowded and rough. Energies are electronic, with no zero-point energy unless they say so. The slab is Al60Ni30, with its lowest 50 atoms held, in a cell of 1.21 nm² by 27.5 Å, with a dipole correction. Its k-mesh is 2×2 shifted for structures and 3×3 for energies, which are extrapolated from a Gaussian smearing of 0.2 eV. Each energy had a search for lower electronic states. rev-vdW-DF2's also tested for a magnet, and the other methods have spin only where it found one. Free molecules and solids were relaxed in rev-vdW-DF2 too, in cells and meshes of their own, and each method has one cutoff for them and the slab. Atoms count as bonded within 1.22 times the sum of their covalent radii plus 0.1 Å, and hollows of different stacking aren't told apart. Wavenumbers are with the slab held still, so by the reduced mass the stretch of a bond to one of its atoms is too low, by up to about half where that atom is much the lighter.", "search": "The learned potential PET-MAD relaxed 112 starts, which were made by docking it at random sites. It then tried 96 changes to the lowest. Another learned potential relaxed 144 more starts. DFT relaxed 5 of the proposed structures.", "known_errors": ["Against 9 binding energies of H, O and small molecules on Ru, Rh and Ir, derived from measurements, the mean absolute error was 0.33 eV (29% of the mean size) in rev-vdW-DF2, 0.49 (43%) in r²SCAN+rVV10, 0.33 (29%) in optB88-vdW and 0.29 (25%) in RPBE. In rev-vdW-DF2, all of them were too strong. RPBE's error is mostly that of NH₃ and two alkanes, which it binds too weakly or not at all. In rev-vdW-DF2, 7 differences between them of over 0.2 eV (0.61 on average) were 25% off, and 100% had the right sign. So rev-vdW-DF2 missed our pass mark (0.2 eV and 25%, with differences under 50% off and 85% right in sign). Trends between faces are barely tested. No measured case had a halogen, a precursor or a large ligand, or was on Mo or a compound.", "In all 26 whole reactions that were checked against tabulated enthalpies (of metal halides, carbonyls and RuO₄), all four methods put the way from the gaseous precursor to the film too far uphill, by a mean 1.6 to 1.9 eV a molecule (47% to 57% of the mean size). Their spread doesn't show this error, and how it's shared among the steps is unknown.", "A random 75 early fragments were searched again, about three times as hard and from another seed. In rev-vdW-DF2 that found a state over 0.1 eV lower (3% of a mean formation energy) in 6 of them, by at most 0.8 eV. The larger ones among them had had about 50 to 65 starts on PET-MAD, where later ones have 112."], "first_starts_that_became_something_else_on_PET-MAD": {"Al(dmap)* + H*": 9}, "formation_energy_eV": {"reaction": "Al(solid) + 5 CH4(g) + H2O(g) + NH3(g) → AlH(dmap)* + 6 H2(g)", "rev-vdW-DF2": 1.74, "r²SCAN+rVV10": 2.11, "optB88-vdW": 1.46, "RPBE": 4.07, "range": "2.61 eV, 111% of their mean size (0.65 eV without RPBE)", "signs": "agree"}, "in_rev-vdW-DF2": {"bonded": "Al to 4 Al and 1 Ni; O to 1 Al; H to 1 Al", "bonds_to_the_slab_Å": {"Al1–Al(s)": [2.48, 2.75, 2.93, 3.03], "Al1–Ni(s)": [2.98], "O8–Al(s)": [1.9], "H21–Al(s)": [1.78]}, "own_bonds_Å": {"C2–C6": 1.52, "Al1–O8": 1.88, "C6–O8": 1.44, "C6–C9": 1.53, "Al1–N12": 2.09, "C9–N12": 1.48, "N12–C13": 1.48, "N12–C17": 1.48, "Al1–H21": 1.72}, "bader_charge_e": -0.77, "bader_charges_e": {"Al1": 1.1, "C2": 0.01, "C6": 0.49, "O8": -1.45, "C9": 0.29, "N12": -1.12, "C13": 0.27, "C17": 0.3}, "work_function_eV": {"clean": 3.87, "with_it": 2.35}, "d_band_centre_of_the_bonded_atoms_when_clean_eV": -2.25, "largest_move_of_a_slab_atom_Å": 0.33, "poses_and_their_eV_above_it_on_the_structures_mesh": [["Al to 4 Al and 1 Ni; O to 1 Al; H to 1 Al", 0.0], ["Al to 4 Al; O to 1 Al; H to 1 Al", 0.0], ["Al to 3 Al; O to 1 Al; H to 1 Al", 0.06], ["Al to 4 Al; O to 1 Al; H to 1 Al", 0.1], ["Al to 4 Al and 1 Ni; O to 1 Al; H to 1 Al", 0.24]], "structure_Å": "Al1 0.00 0.00 1.81; C2 -3.36 1.82 3.39; H3 -4.16 1.81 2.64; H4 -2.80 2.77 3.29; H5 -3.82 1.78 4.38; C6 -2.43 0.64 3.19; H7 -3.03 -0.30 3.19; O8 -1.73 0.72 1.93; C9 -1.35 0.60 4.26; H10 -0.90 1.61 4.34; H11 -1.76 0.33 5.25; N12 -0.26 -0.33 3.86; C13 -0.65 -1.74 4.05; H14 -1.57 -1.96 3.48; H15 0.14 -2.39 3.65; H16 -0.82 -1.95 5.12; C17 0.99 -0.05 4.60; H18 0.86 -0.24 5.68; H19 1.29 0.99 4.44; H20 1.78 -0.71 4.20; H21 0.74 1.55 1.74; Ni(s) -0.35 -0.03 -1.14; Al(s) -1.38 -1.93 -0.08; Al(s) -2.26 0.73 0.10; Al(s) 1.36 -1.29 0.20; Al(s) 0.81 1.90 -0.01"}, "run_times": ["a search for a fragment's poses with the learned potential PET-MAD (111 atoms): 1,078 s on 16 vCPUs (Intel Xeon).", "relaxations with a learned potential, and not DFT (111 atoms): 13 s on one shared H100.", "rev-vdW-DF2 relaxation of a slab, 6 runs (90 to 111 atoms): 31 to 558 s each on 16 vCPUs (AMD EPYC, Intel Xeon).", "rev-vdW-DF2 single point on a slab, with a search for lower electronic states, 4 runs (90 to 111 atoms): 22 to 1,004 s each on 16 vCPUs (AMD EPYC, Intel Xeon).", "r²SCAN+rVV10 single point on a slab, with a search for lower electronic states, 2 runs (90 to 111 atoms): 209 to 622 s each on 16 vCPUs (Intel Xeon).", "optB88-vdW single point on a slab, with a search for lower electronic states, 2 runs (90 to 111 atoms): 70 to 123 s each on 16 vCPUs (Intel Xeon).", "RPBE single point on a slab, with a search for lower electronic states, 2 runs (90 to 111 atoms): 44 to 205 s each on 16 vCPUs (AMD EPYC, Intel Xeon).", "rev-vdW-DF2 force constants of an adsorbate by finite differences in the DFT code, 4 runs (111 atoms): 503 to 1,451 s each on 16 vCPUs (AMD EPYC, Intel Xeon)."]}